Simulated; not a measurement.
{"kind": "the pinning of a ferroelectric domain wall by a point defect", "material": "HfO₂", "phase": "the polar orthorhombic phase (Pca2₁), with its long axis a, its polar and spacer layers of oxygen stacked along b, and its polar axis c. Its non-polar parent is taken as the cubic fluorite", "condition": "a bulk crystal strained across its polar axis, by +1% in both directions, with c relaxed, as in a film", "wall": "180° wall on (010), with the tetragonal pattern reversed and the polar layers in register, which is locally Pbca", "domains": "B is A under the operation (a,b,−c) about a cation's site of the cubic fluorite. The tetragonal pattern is the oxygen columns' alternating shift along a.", "route": "As the wall moves, the threefold oxygens pass through the cations' plane, into the next tetrahedron along c. A layer that is half switched shears towards the monoclinic phase, and isn't counted as a form of this wall.", "defect": "a vacancy of O, neutral", "site": "at (0.25, 0.25, 0.25) of the non-polar parent's cell. The oxygen's site has 4 cation neighbours in A and 4 in B", "method": "Plane-wave PAW DFT at 0 K, with no applied field and no zero-point energy, in our DFT code, whose builds are named with the runs below. The main method is r²SCAN+rVV10, on whose forces the structures were relaxed. The periodic cell has 168 sites and two walls, and is 35 Å long. Its vectors are held at the clean cell's, midway through a step. The defect repeats every 7.3 Å along the wall, one to 53 Å², and every energy is for that area. One wall was put at 4 places, 5.1 Å apart. At each, the defect began on its own site, wherever the switching had carried that, and its diffusion wasn't searched. Deep in a domain the defect lies 10.1 Å or more from either wall. Each time DFT relaxed it, the learned potential PET-MAD then relaxed 11 shaken copies, and DFT tried the lowest other forms that it found, and those from the wall's other places, if any. PET-MAD also relaxed up to 20 starts each time with one nearby oxygen moved by about 1 Å. DFT tried up to three low forms from those, and any like forms from the other places, short of a hop, which lowered none of the structures. A wall's stated distance leaves out any slide or lean of under a fifth of a step. At its lowest place, the host's moves and any empty site count from a clean cell whose wall lies only about there, which can shift them by 0.1 Å or more. A climbing elastic band joins each place to the next. It began on the clean wall's path, and on another too where PET-MAD found a lower one from other orders of the moving rows. The values in r²SCAN, PBEsol, LDA and HSE06 are single points on the main method's structures, stretched to each one's own lattice, which tend to agree better than separate relaxations would. Our DFT code's energies are on a shifted 2×2×1 k-mesh, at a cutoff of 540 eV (510 in HSE06). Its search for lower electronic states was on for each of those points. They began as closed shells, and all of the main method's were also tested with spin.", "numerical_checks": "For 55 cases in AlN, GaN and ZnO, a cell of 1.5 or 2 times the area, with longer columns, changed 54 bindings by 0.012 eV on average (7% of their mean size, and 0.15 eV at most, though some under 0.04 eV rose by half or more), and one by 0.22 eV, or 46% (GaN's N vacancy with a charge of +3, which took another form in the wider cell). But the barrier through the defect, less the clean wall's, fell in 46 of the 47 that have one, on average by about 100% of its mean size, and in nine enough to change its sign. For three defects in PbTiO₃, at 2.25 times the area, those two changes were 27% and 87%. For six at HfO₂'s Pbca wall, at twice the area, they were 7% and 104%, and for a charged vacancy the second changed sign. At another of HfO₂'s (010) walls three bindings fell by 8 to 38%, most for a charged vacancy that had held the wall partway through a step. So barriers, and such bindings, hold only for the cell that is named. Other walls of fluorites, and the niobates, hadn't been compared so. In 16 cases VASP's bindings on the same structures differed by 4% on average. Three times as many shaken copies changed none of 15 defects in AlN, HfO₂ and PbTiO₃ by over 1 meV, but shakes can miss a lower form altogether. Only fluorites can have had such starts, and the method says if they did. ", "series": ["The 180° wall on (010), with the tetragonal pattern reversed and the polar layers in register, which is locally Pbca, moving so that the threefold oxygens pass through the cations' plane, into the next tetrahedron along c, in HfO₂, a bulk crystal strained across its polar axis, by +1% in both directions, with c relaxed, as in a film, with a defect at (0.25, 0.25, 0.25) of the non-polar parent's cell, in a supercell of 168 sites, changing the defect", "The 180° wall on (010), with the tetragonal pattern reversed and the polar layers in register, which is locally Pbca, moving so that the threefold oxygens pass through the cations' plane, into the next tetrahedron along c, in HfO₂, with a vacancy of O, neutral, at (0.25, 0.25, 0.25) of the non-polar parent's cell, changing the biaxial strain"], "lab_check": "No measured wall energy, barrier or binding energy was found for HfO₂ or ZrO₂, so these values are unchecked. Of the first twelve 180° walls calculated in Hf₀.₅Zr₀.₅O₂, the main method's lowest is the one that is locally Pbca, which is the one that has been imaged (PMC8814215). That is a weak test, since earlier calculations agree. A preprint's line scans find more La at two of HfO₂'s walls than in the domains (arXiv:2603.15041), and our mark, set beforehand, was that La paired with a vacancy binds by over 0.05 eV at more than half of the walls. It does so at four of the six that were calculated, one of them by only 0.07 eV, and the other two give no binding, since the vacancy hops. That too is weak, as it tests only a sign, and our rule for telling a hop was settled after those runs.", "frame": "The wall lies in the xy plane, with the domain A above it and B below, and a step moves it upwards, so that B grows. From the non-polar parent, A's cations are shifted against its anions towards +x, and B's towards −x, and at a 90° wall both towards +z as well. A row is a line of atoms along x.", "meanings": "The binding energy is how far the lowest of the wall's places lies below the defect deep in the domain that it prefers. It's about zero or negative for a defect that repels the wall. It's counted from the named site, and another may be far lower even in a domain. The highest climb is the largest rise from any place to a later one as the wall passes, where steps beyond those calculated are taken to have the clean barrier.", "binding_energy_eV": {"r²SCAN+rVV10": 0.006, "r²SCAN": 0.007, "PBEsol": 0.015, "LDA": 0.014, "HSE06": 0.007}, "energy_deep_in_B_less_that_deep_in_A_eV": {"r²SCAN+rVV10": 0.0, "r²SCAN": 0.0, "PBEsol": 0.0, "LDA": 0.0, "HSE06": 0.0}, "clean_wall's_barrier_eV": {"r²SCAN+rVV10": 0.86, "r²SCAN": 0.898, "PBEsol": 0.836, "LDA": 0.855, "HSE06": 0.973}, "barrier_of_the_step_through_the_defect_upwards_and_downwards_eV": {"r²SCAN+rVV10": [0.898, 0.898], "r²SCAN": [0.939, 0.937], "PBEsol": [0.871, 0.86], "LDA": [0.888, 0.877], "HSE06": [1.011, 1.008]}, "highest_climb_to_pass_the_defect_upwards_and_downwards_eV": {"r²SCAN+rVV10": [0.902, 0.898], "r²SCAN": [0.941, 0.937], "PBEsol": [0.871, 0.86], "LDA": [0.888, 0.877], "HSE06": [1.012, 1.008]}, "agreement": "Every method puts the defect's binding energy to the wall within 0.02 of zero. The methods agree on the sign of the barrier of the step through the defect, as the mean of its two directions, less the clean wall's, and span 32% of the largest value. The methods agree on the sign of the highest climb to pass the defect, in the harder direction, less the clean wall's barrier, and span 26% of the largest value.", "as_the_wall_passes": {"states": ["defect deep in A", "wall 5.1 Å below the defect", "top of band 1", "wall 0.0 Å below the defect", "top of band 2", "wall 5.1 Å above the defect", "top of band 3", "wall 10.1 Å above the defect", "defect deep in B"], "energies_eV": {"r²SCAN+rVV10": [0.0, -0.006, 0.826, -0.002, 0.896, -0.002, 0.869, 0.0, 0.0], "r²SCAN": [0.0, -0.007, 0.863, -0.005, 0.934, -0.003, 0.907, 0.0, 0.0], "PBEsol": [0.0, -0.008, 0.786, -0.015, 0.856, -0.004, 0.843, 0.0, 0.0], "LDA": [0.0, -0.007, 0.803, -0.014, 0.873, -0.003, 0.864, 0.0, 0.0], "HSE06": [0.0, -0.007, 0.937, -0.006, 1.005, -0.003, 0.982, 0.0, 0.0]}}, "in_r²SCAN+rVV10": {"clean_wall_energy_mJ_per_m2": -17, "single_domain": {"lattice_Å": {"a": 5.284, "b": 5.068, "c": 5.013}, "tensile_stress_GPa": {"a": 4.7, "b": 4.8, "c": 0.0}, "change_of_polarisation_as_the_wall_passes_by_Berry_phases_µC_per_cm2": 138.1}, "deep_in_A": {"a vacancy of O": {"distances_of_the_nearest_counter_ions_from_the_empty_site_Å": [2.07, 2.11, 2.22, 2.31]}, "furthest_move_of_a_host_atom": "O, by 0.07 Å"}, "deep_in_B": {"a vacancy of O": {"distances_of_the_nearest_counter_ions_from_the_empty_site_Å": [2.07, 2.11, 2.22, 2.31]}, "furthest_move_of_a_host_atom": "O, by 0.07 Å"}, "at_the_lowest_of_the_wall's_places": {"a vacancy of O": {"distances_of_the_nearest_counter_ions_from_the_empty_site_Å": [2.07, 2.12, 2.22, 2.3]}, "furthest_move_of_a_host_atom": "O, by 0.07 Å"}}, "from_the_last_filled_level_to_the_first_empty_one_on_the_k-mesh_deep_in_A_deep_in_B_and_at_the_lowest_place_eV": {"r²SCAN+rVV10": [2.06, 2.06, 2.07], "HSE06": [2.7, 2.7, 2.71], "with_the_walls_and_no_defect": {"r²SCAN+rVV10": 5.08, "HSE06": 6.22}}, "structure_in_r²SCAN+rVV10": {"about": "The atoms within 3.9 Å of the defect at the lowest of the wall's places, in Å from it.", "atoms": ["Hf 1.230 -1.366 0.955", "Hf -1.213 -1.073 -1.366", "Hf 1.233 1.225 -1.378", "Hf -1.279 1.623 1.002", "O -2.434 0.177 0.004", "O 2.438 0.190 0.027", "O -0.597 0.720 -2.321", "O 0.000 2.603 -0.365", "O 0.002 -2.633 -0.400", "O -0.596 -1.890 1.942", "O -0.554 0.713 2.664", "O 1.942 -0.544 -2.364", "O 1.928 -0.523 2.692", "O 1.950 2.132 1.990", "O 2.502 -2.444 -0.400", "O -2.508 -2.462 -0.393", "O -0.571 -1.912 -3.123", "O 2.505 2.821 -0.393", "O -2.511 2.840 -0.400"]}, "run_times": ["r²SCAN+rVV10 relaxation of the unit cell in our DFT code, with starts or steps proposed by the learned potential PET-MAD, and its Berry phases, 2 runs (12 atoms): 72 to 73 s each on 8 vCPUs (AMD EPYC).", "r²SCAN+rVV10 relaxations and elastic bands of a clean wall in our DFT code, with starts or steps proposed by the learned potential PET-MAD and a rough term for long-range fields (84 atoms): 1,926 s on 16 vCPUs (AMD EPYC).", "r²SCAN+rVV10 single points in our DFT code, with a search for lower electronic states, 3 runs (84 to 168 atoms): 652 to 8,223 s each on 16 vCPUs (AMD EPYC, Intel Xeon).", "r²SCAN+rVV10 relaxations and elastic bands of the clean wall in the defect's cell, in our DFT code, with starts or steps proposed by the learned potential PET-MAD (168 atoms): 4,374 s on 16 vCPUs (Intel Xeon).", "r²SCAN+rVV10 relaxations of the defect with the wall at one place, in our DFT code, with starts or steps proposed by the learned potential PET-MAD, 6 runs (167 atoms): 172 to 1,290 s each on 16 vCPUs (AMD EPYC, Intel Xeon).", "r²SCAN+rVV10 relaxations in our DFT code, where the defect's forms at the wall's places differed, from each other's: 6 s on 16 vCPUs (AMD EPYC).", "a search by the learned potential PET-MAD for forms of the defect with one anion moved far, and r²SCAN+rVV10 relaxations in our DFT code of any low ones, 6 runs (167 atoms): 196 to 1,825 s each on 16 vCPUs (AMD EPYC, Intel Xeon).", "r²SCAN+rVV10 elastic bands of one step of the wall, in our DFT code, with starts or steps proposed by the learned potential PET-MAD, 3 runs (167 atoms): 1,254 to 3,089 s each on 16 vCPUs (AMD EPYC, Intel Xeon).", "r²SCAN relaxation of the unit cell in our DFT code, with starts or steps proposed by the learned potential PET-MAD, and its Berry phases, 2 runs (12 atoms): 61 to 86 s each on 8 vCPUs (AMD EPYC).", "r²SCAN single points in our DFT code, with a search for lower electronic states, 2 runs (167 to 168 atoms): 1,174 to 3,141 s each on 16 vCPUs (Intel Xeon).", "PBEsol relaxation of the unit cell in our DFT code, with starts or steps proposed by the learned potential PET-MAD, and its Berry phases, 2 runs (12 atoms): 63 to 69 s each on 8 vCPUs (AMD EPYC).", "PBEsol single points in our DFT code, with a search for lower electronic states, 2 runs (167 to 168 atoms): 257 to 440 s each on 16 vCPUs (Intel Xeon).", "LDA relaxation of the unit cell in our DFT code, with starts or steps proposed by the learned potential PET-MAD, and its Berry phases, 2 runs (12 atoms): 55 to 124 s each on 8 vCPUs (AMD EPYC).", "LDA single points in our DFT code, with a search for lower electronic states, 2 runs (167 to 168 atoms): 244 to 568 s each on 16 vCPUs (AMD EPYC).", "HSE06 relaxation of the unit cell in our DFT code, with starts or steps proposed by the learned potential PET-MAD, 2 runs (12 atoms): 63 to 126 s each on 8 vCPUs (AMD EPYC).", "HSE06 single points in our DFT code, with a search for lower electronic states (168 atoms): 9,903 s on 16 vCPUs (Intel Xeon).", "HSE06 single points in our DFT code, with a search for lower electronic states (167 atoms): 197 s on one H100."]}